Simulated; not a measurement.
{"material": "amorphous Ta₀.₆P₀.₄O₂.₅ on Si", "family": "amorphous insulators on silicon, germanium and other cubic channels", "design": {"channel": "Si", "host": "Ta", "guest": "P", "share": 0.4, "nitrogen": 0}, "what": "one periodic stack of amorphous Ta₀.₆P₀.₄O₂.₅ and Si(001), with two interfaces", "formula": "Ta19O96P13Si88", "method": "A stack is periodic, with two abrupt interfaces on Si(001), and has no native oxide, interlayer, hydrogen or fixed charge. The insulator has just enough extra anions to take the electrons of the faces' cut bonds. The insulator was melted and quenched between the faces by the learned potential PET-MAD, with every mass set to 25 u, under restraints that keep the channel whole, its back bonds free of anions, the anions apart and the film unpolarised. Then r²SCAN relaxed it for up to about eight steps at one k-point, with the channel's inner planes held, and lined up the two sides by the potentials at their atoms. The insulator's edges are medians over 6 cells of the glass alone, which PET-MAD quenched and r²SCAN relaxed. They are from PBE0 with 1/ε∞ of exact exchange, in one snapshot of PET-MAD's zero-point and 300 K vibrations. The channel's edges are HSE06's at r²SCAN's lattice, with the valence edge raised as spin–orbit coupling raises r²SCAN's. The code is our DFT code, but for the channel's lattice and spin–orbit shift and the glass's ε∞, which are VASP's.", "check_against_measurements": {"summary": "This method failed its check, against internal photoemission from one group on 12 channels and photoemission from seven groups on silicon. Between channels, a change in the insulator's conduction edge over the channel's valence edge was 0.68 eV off (root mean square), where 0.5 was allowed and predicting no change gives 0.70. A change of insulator was 0.69 eV off for electrons, against 0.64, and 0.87 for holes, against 0.92. Without silica, both were about twice as far off as predicting no change. Against internal photoemission, the conduction edges of insulators other than silica lay 0.5 eV too low on silicon, on average, and 0.5 eV too high on germanium. Barriers for holes were 0.7 eV too high on average, and Al₂O₃'s and HfO₂'s on silicon 0.9 to 2.3 eV too high. Nine of the alloy channels weren't compared, SiGe among them. The channel's gap, which the barrier for electrons subtracts, is unchecked, as are the density, the permittivity and the bonds.", "properties": {}}, "caveats": ["The potential feels no long-range field, and it sets where the ions near the interface end up, and so the interface's dipole. Melting eight pairs again in r²SCAN moved their mean barriers by up to 0.7 eV, and the standard errors leave that out.", "A stack has a gap if r²SCAN gives it over 0.3 eV at its one k-point. The others are averaged in, and the mean is unsound if they are the majority.", "By our own rule, a cell is partly crystallised if its cations' strongest Bragg peak is over half a perfect crystal's. Glassy ones have 0.15 to 0.4 of it, and some lie between.", "The hybrid's gaps of these glasses can miss those of real films by about 2 eV either way. Silica's is 9.9 eV against a measured 8.9 (Afanas'ev and Stesmans, 2000)."], "against_photoemission": "This very pair wasn't compared. In the check's Ta₂O₅ on Si, the barrier for holes is 0.53 eV above one group's measured value. This design may miss by another amount.", "this_stack": {"electron_barrier_ev": 1.244, "hole_barrier_ev": 3.946, "r2scan_gap_at_one_k_point_ev": 0.476}, "mean_of_all_stacks": {"electron_barrier_ev": 1.195, "hole_barrier_ev": 3.993, "percent_with_a_gap": 60.0}, "partly_crystallised": false, "strongest_bragg_peak_of_the_cations": 0.259, "mean_atom_of_the_channel_faces": {"bonds_to_insulator_anions": 2.062, "bonds_to_insulator_cations": 0.0, "bonds_along_the_face": 0.0, "share_with_under_four_bonds": 0.0}, "largest_force_left_ev_angstrom": 0.11, "quench_ps": 14.1, "structure_from_learned_potential": {"lattice_angstrom": [[10.88, 0.0, 0.0], [0.0, 10.88, 0.0], [0.0, 0.0, 33.563]], "sites_fractional": [["Si", 0.0084, 0.0319, 0.4061], ["Si", 0.2399, 0.1876, 0.4219], ["Si", 0.0198, 0.5136, 0.4025], ["Si", 0.2183, 0.7217, 0.4044], ["Si", 0.5316, 0.0095, 0.4021], ["Si", 0.7256, 0.2212, 0.3999], ["Si", 0.5214, 0.5085, 0.4081], ["Si", 0.7329, 0.7168, 0.4106], ["Si", 0.1339, 0.3672, 0.3662], ["Si", 0.3746, 0.1249, 0.3673], ["Si", 0.1175, 0.8775, 0.3677], ["Si", 0.3742, 0.6187, 0.3675], ["Si", 0.6218, 0.3734, 0.3638], ["Si", 0.8711, 0.1208, 0.3611], ["Si", 0.6332, 0.8603, 0.3645], ["Si", 0.872, 0.621, 0.3642], ["Si", 0.0018, 0.2529, 0.3246], ["Si", 0.2489, 0.9987, 0.3261], ["Si", 0.9961, 0.7516, 0.3252], ["Si", 0.2496, 0.4966, 0.3251], ["Si", 0.4947, 0.2489, 0.3245], ["Si", 0.7474, 0.9921, 0.3231], ["Si", 0.4958, 0.7469, 0.3252], ["Si", 0.7496, 0.4965, 0.3237], ["Si", 0.125, 0.125, 0.2836], ["Si", 0.375, 0.375, 0.2836], ["Si", 0.125, 0.625, 0.2836], ["Si", 0.375, 0.875, 0.2836], ["Si", 0.625, 0.125, 0.2836], ["Si", 0.875, 0.375, 0.2836], ["Si", 0.625, 0.625, 0.2836], ["Si", 0.875, 0.875, 0.2836], ["Si", 0.0, 0.0, 0.2431], ["Si", 0.25, 0.25, 0.2431], ["Si", 0.0, 0.5, 0.2431], ["Si", 0.25, 0.75, 0.2431], ["Si", 0.5, 0.0, 0.2431], ["Si", 0.75, 0.25, 0.2431], ["Si", 0.5, 0.5, 0.2431], ["Si", 0.75, 0.75, 0.2431], ["Si", 0.125, 0.375, 0.2026], ["Si", 0.375, 0.125, 0.2026], ["Si", 0.125, 0.875, 0.2026], ["Si", 0.375, 0.625, 0.2026], ["Si", 0.625, 0.375, 0.2026], ["Si", 0.875, 0.125, 0.2026], ["Si", 0.625, 0.875, 0.2026], ["Si", 0.875, 0.625, 0.2026], ["Si", 0.0, 0.25, 0.1621], ["Si", 0.25, 0.0, 0.1621], ["Si", 0.0, 0.75, 0.1621], ["Si", 0.25, 0.5, 0.1621], ["Si", 0.5, 0.25, 0.1621], ["Si", 0.75, 0.0, 0.1621], ["Si", 0.5, 0.75, 0.1621], ["Si", 0.75, 0.5, 0.1621], ["Si", 0.125, 0.125, 0.1216], ["Si", 0.375, 0.375, 0.1216], ["Si", 0.125, 0.625, 0.1216], ["Si", 0.375, 0.875, 0.1216], ["Si", 0.625, 0.125, 0.1216], ["Si", 0.875, 0.375, 0.1216], ["Si", 0.625, 0.625, 0.1216], ["Si", 0.875, 0.875, 0.1216], ["Si", 0.0018, 0.9995, 0.0836], ["Si", 0.2516, 0.2507, 0.0799], ["Si", 0.9979, 0.5038, 0.0799], ["Si", 0.2482, 0.7547, 0.079], ["Si", 0.4943, 0.0054, 0.0793], ["Si", 0.7444, 0.2557, 0.0812], ["Si", 0.4948, 0.509, 0.0809], ["Si", 0.7516, 0.747, 0.0823], ["Si", 0.1318, 0.3864, 0.0406], ["Si", 0.3704, 0.1284, 0.0347], ["Si", 0.124, 0.8865, 0.0396], ["Si", 0.3777, 0.638, 0.0372], ["Si", 0.621, 0.3865, 0.0412], ["Si", 0.8768, 0.1261, 0.0465], ["Si", 0.6287, 0.8764, 0.0446], ["Si", 0.8712, 0.6268, 0.0383], ["Si", 0.0155, 0.2367, 0.0084], ["Si", 0.2142, 0.0297, 0.9928], ["Si", 0.9707, 0.7868, 0.0031], ["Si", 0.2685, 0.4975, 0.9967], ["Si", 0.4737, 0.2915, 0.0007], ["Si", 0.7678, 0.9884, 0.0065], ["Si", 0.5333, 0.7449, 0.9991], ["Si", 0.7236, 0.5232, 0.9965], ["O", 0.4891, 0.0452, 0.5346], ["O", 0.5026, 0.0916, 0.6813], ["O", 0.5524, 0.26, 0.9616], ["O", 0.8726, 0.4073, 0.7234], ["O", 0.0439, 0.4919, 0.691], ["O", 0.7963, 0.2907, 0.7974], ["Ta", 0.8688, 0.3511, 0.9264], ["O", 0.6379, 0.2219, 0.7253], ["O", 0.9174, 0.7029, 0.704], ["Ta", 0.3486, 0.0102, 0.7069], ["P", 0.5942, 0.8661, 0.7427], ["O", 0.9884, 0.4869, 0.7902], ["P", 0.173, 0.7824, 0.8438], ["O", 0.9541, 0.9907, 0.4509], ["O", 0.7319, 0.0545, 0.6826], ["O", 0.7455, 0.4039, 0.5077], ["Ta", 0.1027, 0.1669, 0.6423], ["O", 0.6623, 0.2455, 0.652], ["O", 0.7815, 0.0099, 0.5001], ["O", 0.4176, 0.0644, 0.8448], ["P", 0.9587, 0.3789, 0.6879], ["O", 0.0014, 0.4841, 0.9255], ["O", 0.6249, 0.6324, 0.9875], ["P", 0.6289, 0.1551, 0.6845], ["O", 0.9486, 0.4558, 0.4416], ["O", 0.1055, 0.6657, 0.7434], ["O", 0.6352, 0.9961, 0.7538], ["O", 0.565, 0.2141, 0.8749], ["O", 0.8462, 0.8558, 0.7703], ["Ta", 0.1009, 0.3726, 0.5632], ["O", 0.5192, 0.38, 0.5263], ["O", 0.2258, 0.9824, 0.5118], ["O", 0.2664, 0.7888, 0.446], ["O", 0.8009, 0.6286, 0.769], ["O", 0.2498, 0.761, 0.8091], ["Ta", 0.9548, 0.5708, 0.7392], ["O", 0.2282, 0.8764, 0.7087], ["O", 0.5292, 0.2245, 0.7997], ["O", 0.1757, 0.676, 0.8766], ["O", 0.1541, 0.769, 0.5602], ["O", 0.4903, 0.9404, 0.4439], ["Ta", 0.3113, 0.0131, 0.8956], ["O", 0.0345, 0.2609, 0.691], ["P", 0.6485, 0.3309, 0.5344], ["Ta", 0.3621, 0.3953, 0.4917], ["O", 0.5624, 0.8895, 0.5759], ["O", 0.3255, 0.0926, 0.7493], ["O", 0.4122, 0.8652, 0.8948], ["P", 0.9172, 0.0378, 0.4925], ["O", 0.3003, 0.5403, 0.4936], ["O", 0.1352, 0.0856, 0.5916], ["O", 0.0929, 0.1536, 0.4162], ["Ta", 0.8885, 0.3469, 0.4801], ["O", 0.9238, 0.3024, 0.9778], ["Ta", 0.6944, 0.1673, 0.7783], ["Ta", 0.0854, 0.7826, 0.7023], ["O", 0.2341, 0.9809, 0.9477], ["P", 0.0841, 0.2274, 0.8705], ["O", 0.8817, 0.3788, 0.6493], ["Ta", 0.3392, 0.9195, 0.4716], ["O", 0.6896, 0.0604, 0.9738], ["O", 0.0274, 0.7859, 0.8311], ["P", 0.5421, 0.8369, 0.9126], ["O", 0.5044, 0.8262, 0.9594], ["P", 0.7718, 0.7508, 0.7885], ["O", 0.8445, 0.0945, 0.7533], ["O", 0.1989, 0.1514, 0.8772], ["O", 0.7637, 0.4651, 0.9541], ["P", 0.914, 0.8002, 0.8614], ["O", 0.0023, 0.8825, 0.6008], ["O", 0.9282, 0.1374, 0.6353], ["O", 0.858, 0.4118, 0.8684], ["Ta", 0.0838, 0.6265, 0.923], ["O", 0.7926, 0.8928, 0.5662], ["O", 0.6886, 0.8284, 0.7109], ["O", 0.9419, 0.1779, 0.4946], ["O", 0.4164, 0.8366, 0.5186], ["O", 0.4729, 0.4324, 0.4463], ["O", 0.6056, 0.7285, 0.8977], ["O", 0.017, 0.4034, 0.5143], ["O", 0.2656, 0.2925, 0.4552], ["O", 0.9389, 0.29, 0.5753], ["O", 0.6914, 0.3495, 0.5775], ["O", 0.9946, 0.9766, 0.5248], ["P", 0.532, 0.1412, 0.8378], ["O", 0.6543, 0.0693, 0.826], ["O", 0.106, 0.3589, 0.8529], ["O", 0.8675, 0.8879, 0.9891], ["O", 0.6153, 0.9603, 0.9086], ["O", 0.6239, 0.6131, 0.4194], ["O", 0.2169, 0.5629, 0.9564], ["O", 0.7594, 0.2229, 0.9165], ["O", 0.7239, 0.1091, 0.5908], ["O", 0.0128, 0.2394, 0.9095], ["O", 0.662, 0.1962, 0.5223], ["O", 0.2487, 0.3361, 0.5385], ["O", 0.0377, 0.7364, 0.9632], ["O", 0.6288, 0.7805, 0.7809], ["Ta", 0.6735, 0.0218, 0.548], ["O", 0.9368, 0.699, 0.892], ["Ta", 0.825, 0.9586, 0.721], ["O", 0.4292, 0.0958, 0.9252], ["O", 0.9838, 0.9326, 0.7011], ["O", 0.8017, 0.7763, 0.4457], ["O", 0.2815, 0.0557, 0.4427], ["O", 0.628, 0.1174, 0.4153], ["Ta", 0.0581, 0.696, 0.5999], ["P", 0.4416, 0.9229, 0.5546], ["P", 0.851, 0.8516, 0.6069], ["O", 0.7994, 0.7444, 0.8333], ["O", 0.8863, 0.925, 0.8737], ["O", 0.9923, 0.1848, 0.8367], ["O", 0.3273, 0.9346, 0.5804], ["O", 0.1122, 0.1395, 0.9888], ["O", 0.2326, 0.093, 0.6701], ["O", 0.8847, 0.6994, 0.5984], ["Ta", 0.1428, 0.9483, 0.5586], ["O", 0.7938, 0.2691, 0.4397], ["O", 0.1467, 0.3116, 0.6179], ["O", 0.1241, 0.7162, 0.6511], ["O", 0.4624, 0.8644, 0.73], ["Ta", 0.939, 0.3597, 0.8245], ["Ta", 0.8147, 0.2533, 0.6123], ["Ta", 0.6092, 0.1322, 0.9277], ["O", 0.0941, 0.5338, 0.5834], ["O", 0.3681, 0.3896, 0.9861], ["O", 0.1174, 0.6188, 0.4179], ["O", 0.1909, 0.9026, 0.8675]]}, "structure_after_r2scan": {"lattice_angstrom": [[10.88, 0.0, 0.0], [0.0, 10.88, 0.0], [0.0, 0.0, 33.563]], "sites_fractional": [["Si", 0.0209, 0.0326, 0.4043], ["Si", 0.2528, 0.1741, 0.4218], ["Si", 0.016, 0.5207, 0.404], ["Si", 0.2209, 0.7208, 0.404], ["Si", 0.5354, 0.0105, 0.4024], ["Si", 0.7271, 0.2227, 0.4007], ["Si", 0.5246, 0.5111, 0.4084], ["Si", 0.7305, 0.7234, 0.4107], ["Si", 0.1171, 0.3802, 0.3627], ["Si", 0.3788, 0.1246, 0.3661], ["Si", 0.1233, 0.8772, 0.3671], ["Si", 0.3758, 0.6178, 0.3682], ["Si", 0.6249, 0.3754, 0.3648], ["Si", 0.8714, 0.1187, 0.363], ["Si", 0.632, 0.8615, 0.3636], ["Si", 0.8715, 0.6246, 0.364], ["Si", 0.9973, 0.2487, 0.3243], ["Si", 0.2511, 0.9993, 0.3255], ["Si", 0.9986, 0.7525, 0.325], ["Si", 0.2518, 0.4985, 0.3249], ["Si", 0.4988, 0.2519, 0.3246], ["Si", 0.7484, 0.9932, 0.3233], ["Si", 0.4952, 0.7461, 0.325], ["Si", 0.7506, 0.4976, 0.3239], ["Si", 0.125, 0.125, 0.2836], ["Si", 0.375, 0.375, 0.2836], ["Si", 0.125, 0.625, 0.2836], ["Si", 0.375, 0.875, 0.2836], ["Si", 0.625, 0.125, 0.2836], ["Si", 0.875, 0.375, 0.2836], ["Si", 0.625, 0.625, 0.2836], ["Si", 0.875, 0.875, 0.2836], ["Si", 0.0, 0.0, 0.2431], ["Si", 0.25, 0.25, 0.2431], ["Si", 0.0, 0.5, 0.2431], ["Si", 0.25, 0.75, 0.2431], ["Si", 0.5, 0.0, 0.2431], ["Si", 0.75, 0.25, 0.2431], ["Si", 0.5, 0.5, 0.2431], ["Si", 0.75, 0.75, 0.2431], ["Si", 0.125, 0.375, 0.2026], ["Si", 0.375, 0.125, 0.2026], ["Si", 0.125, 0.875, 0.2026], ["Si", 0.375, 0.625, 0.2026], ["Si", 0.625, 0.375, 0.2026], ["Si", 0.875, 0.125, 0.2026], ["Si", 0.625, 0.875, 0.2026], ["Si", 0.875, 0.625, 0.2026], ["Si", 0.0, 0.25, 0.1621], ["Si", 0.25, 0.0, 0.1621], ["Si", 0.0, 0.75, 0.1621], ["Si", 0.25, 0.5, 0.1621], ["Si", 0.5, 0.25, 0.1621], ["Si", 0.75, 0.0, 0.1621], ["Si", 0.5, 0.75, 0.1621], ["Si", 0.75, 0.5, 0.1621], ["Si", 0.125, 0.125, 0.1216], ["Si", 0.375, 0.375, 0.1216], ["Si", 0.125, 0.625, 0.1216], ["Si", 0.375, 0.875, 0.1216], ["Si", 0.625, 0.125, 0.1216], ["Si", 0.875, 0.375, 0.1216], ["Si", 0.625, 0.625, 0.1216], ["Si", 0.875, 0.875, 0.1216], ["Si", 0.0038, 0.9973, 0.0837], ["Si", 0.253, 0.2484, 0.0799], ["Si", 0.9997, 0.5016, 0.0801], ["Si", 0.25, 0.7525, 0.0794], ["Si", 0.4962, 0.0028, 0.0796], ["Si", 0.7472, 0.2528, 0.0815], ["Si", 0.498, 0.5055, 0.081], ["Si", 0.7531, 0.7449, 0.0824], ["Si", 0.1317, 0.3821, 0.0407], ["Si", 0.3726, 0.1241, 0.0348], ["Si", 0.1259, 0.8826, 0.0396], ["Si", 0.3788, 0.634, 0.0379], ["Si", 0.6241, 0.3812, 0.041], ["Si", 0.8777, 0.1224, 0.0465], ["Si", 0.6299, 0.8736, 0.0446], ["Si", 0.8726, 0.6231, 0.0384], ["Si", 0.018, 0.2308, 0.0089], ["Si", 0.2161, 0.0258, 0.9937], ["Si", 0.9723, 0.7826, 0.0039], ["Si", 0.2722, 0.4903, 0.9985], ["Si", 0.4766, 0.2856, 0.0012], ["Si", 0.7711, 0.9832, 0.007], ["Si", 0.5352, 0.738, 0.0007], ["Si", 0.7256, 0.519, 0.9973], ["O", 0.5048, 0.0318, 0.5317], ["O", 0.5171, 0.0618, 0.6829], ["O", 0.5533, 0.2527, 0.9614], ["O", 0.8718, 0.404, 0.7222], ["O", 0.0242, 0.5032, 0.6855], ["O", 0.8137, 0.2641, 0.7957], ["Ta", 0.8717, 0.3461, 0.9269], ["O", 0.6613, 0.19, 0.7247], ["O", 0.9159, 0.7232, 0.7124], ["Ta", 0.3619, 0.9945, 0.7095], ["P", 0.594, 0.8425, 0.7456], ["O", 0.9947, 0.4743, 0.7875], ["P", 0.1683, 0.7745, 0.8447], ["O", 0.9859, 0.9869, 0.451], ["O", 0.7439, 0.0115, 0.6841], ["O", 0.7511, 0.3983, 0.5109], ["Ta", 0.1156, 0.1595, 0.6462], ["O", 0.6791, 0.2011, 0.6507], ["O", 0.8042, 0.0087, 0.4962], ["O", 0.4256, 0.0493, 0.8442], ["P", 0.9534, 0.3806, 0.6852], ["O", 0.0058, 0.4755, 0.9264], ["O", 0.6263, 0.627, 0.9874], ["P", 0.6475, 0.1176, 0.6855], ["O", 0.9481, 0.4642, 0.4436], ["O", 0.1106, 0.6457, 0.7395], ["O", 0.6292, 0.9723, 0.7566], ["O", 0.573, 0.2006, 0.8735], ["O", 0.841, 0.8371, 0.7764], ["Ta", 0.111, 0.357, 0.5624], ["O", 0.5257, 0.3627, 0.527], ["O", 0.2423, 0.9781, 0.5134], ["O", 0.2744, 0.7784, 0.4463], ["O", 0.7997, 0.6106, 0.771], ["O", 0.2382, 0.7504, 0.8086], ["Ta", 0.9535, 0.5636, 0.7407], ["O", 0.2382, 0.8622, 0.7087], ["O", 0.5449, 0.2004, 0.798], ["O", 0.1757, 0.6704, 0.8779], ["O", 0.1791, 0.7618, 0.5609], ["O", 0.4945, 0.9402, 0.4439], ["Ta", 0.3144, 0.0043, 0.8964], ["O", 0.0416, 0.2717, 0.6894], ["P", 0.6561, 0.3162, 0.535], ["Ta", 0.3711, 0.3846, 0.4913], ["O", 0.5788, 0.8776, 0.5733], ["O", 0.3439, 0.072, 0.7528], ["O", 0.4122, 0.8555, 0.8962], ["P", 0.9401, 0.04, 0.4908], ["O", 0.3013, 0.5247, 0.497], ["O", 0.1499, 0.0614, 0.5985], ["O", 0.1055, 0.1575, 0.4115], ["Ta", 0.8924, 0.3484, 0.4805], ["O", 0.9257, 0.2934, 0.9774], ["Ta", 0.7121, 0.1353, 0.7791], ["Ta", 0.0965, 0.7732, 0.7012], ["O", 0.2382, 0.9759, 0.9484], ["P", 0.0896, 0.2188, 0.8714], ["O", 0.8737, 0.3663, 0.6477], ["Ta", 0.3462, 0.9093, 0.4718], ["O", 0.6931, 0.0554, 0.9739], ["O", 0.0214, 0.7746, 0.8337], ["P", 0.5422, 0.8285, 0.9145], ["O", 0.5036, 0.819, 0.9609], ["P", 0.7673, 0.7296, 0.7927], ["O", 0.8527, 0.053, 0.7535], ["O", 0.2056, 0.145, 0.8776], ["O", 0.7666, 0.4597, 0.9547], ["P", 0.9083, 0.7845, 0.8645], ["O", 0.0058, 0.8656, 0.5937], ["O", 0.9408, 0.1254, 0.6382], ["O", 0.8625, 0.3991, 0.8669], ["Ta", 0.0887, 0.6184, 0.9251], ["O", 0.8021, 0.8643, 0.5563], ["O", 0.6883, 0.7978, 0.7149], ["O", 0.9578, 0.1809, 0.4904], ["O", 0.426, 0.8244, 0.5181], ["O", 0.479, 0.4349, 0.4475], ["O", 0.605, 0.7199, 0.8994], ["O", 0.0202, 0.4011, 0.5161], ["O", 0.279, 0.2821, 0.4536], ["O", 0.9516, 0.2689, 0.5751], ["O", 0.6961, 0.3256, 0.5785], ["O", 0.0134, 0.9883, 0.5256], ["P", 0.5414, 0.1234, 0.8372], ["O", 0.6653, 0.0485, 0.8278], ["O", 0.1109, 0.3492, 0.8525], ["O", 0.8701, 0.8833, 0.9889], ["O", 0.615, 0.9514, 0.9101], ["O", 0.6248, 0.6175, 0.4205], ["O", 0.2208, 0.5548, 0.9579], ["O", 0.7623, 0.2182, 0.9167], ["O", 0.7509, 0.0831, 0.5855], ["O", 0.0182, 0.2329, 0.91], ["O", 0.6741, 0.1846, 0.5202], ["O", 0.2528, 0.3115, 0.5366], ["O", 0.0421, 0.7299, 0.9646], ["O", 0.6248, 0.7569, 0.7848], ["Ta", 0.6905, 0.0052, 0.5425], ["O", 0.9355, 0.6868, 0.8954], ["Ta", 0.8398, 0.9125, 0.7214], ["O", 0.432, 0.0903, 0.9242], ["O", 0.0003, 0.9257, 0.6987], ["O", 0.7955, 0.7893, 0.4454], ["O", 0.2784, 0.0402, 0.4425], ["O", 0.6275, 0.1206, 0.4164], ["Ta", 0.0726, 0.6817, 0.5962], ["P", 0.4566, 0.9118, 0.5533], ["P", 0.8569, 0.8265, 0.5979], ["O", 0.7963, 0.7167, 0.8371], ["O", 0.8727, 0.9088, 0.8748], ["O", 0.9995, 0.1729, 0.8378], ["O", 0.3464, 0.9281, 0.5805], ["O", 0.1149, 0.1356, 0.9884], ["O", 0.2442, 0.0906, 0.6758], ["O", 0.8983, 0.679, 0.5909], ["Ta", 0.1581, 0.9398, 0.56], ["O", 0.7931, 0.275, 0.4407], ["O", 0.1603, 0.2951, 0.617], ["O", 0.1222, 0.7115, 0.6488], ["O", 0.4632, 0.8379, 0.7315], ["Ta", 0.946, 0.3462, 0.824], ["Ta", 0.8259, 0.2286, 0.6118], ["Ta", 0.6129, 0.1257, 0.928], ["O", 0.1144, 0.5192, 0.5831], ["O", 0.3718, 0.3841, 0.9867], ["O", 0.1169, 0.622, 0.4185], ["O", 0.1901, 0.8963, 0.8669]]}, "definitions": "The barrier for holes is the channel's valence edge less the insulator's, and that for electrons is the insulator's conduction edge less the channel's. By our own rule, the glass's valence edge passes over one filled level for every 20 anions, which in oxides usually puts it 0.2 to 0.7 eV under the highest, and with nitrogen can put it further. Its conduction edge passes over up to as many empty levels that are spread over fewer than ten atoms.", "run_times": ["r²SCAN and HSE06 on the channel's crystal in our DFT code (8 atoms): 26 s on 16 vCPUs (Intel Xeon).", "melt, quench and vibrations of the glass with PET-MAD, 6 runs (105 atoms): 2,458 to 2,575 s each on 4 vCPUs (AMD EPYC).", "r²SCAN relaxation of the glass in our DFT code, 6 runs (105 atoms): 384 to 1,016 s each on 16 vCPUs (AMD EPYC, Intel Xeon).", "levels of the glass in our DFT code, once with HSE06 and twice with dielectric-dependent PBE0, 6 runs (105 atoms): 274 to 601 s each on 16 vCPUs (AMD EPYC, Intel Xeon).", "melt and quench of the insulator on the channel with PET-MAD, 10 runs (216 atoms): 609 to 1,135 s each on 16 vCPUs (AMD EPYC, Intel Xeon).", "r²SCAN relaxation of the stack in our DFT code, 10 runs (216 atoms): 138 to 379 s each on 16 vCPUs (AMD EPYC, Intel Xeon)."]}